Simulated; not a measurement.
{"formula": "C9H11N3O2", "space_group": "Cc", "property": "orbital make-up of the electronic states", "method": {"name": "r²SCAN+rVV10, with Löwdin's projections of the states", "program": "our DFT code", "known_error": "In our tests on 61 crystals, our DFT code and VASP agreed within 0.05 eV on a centre and 1 point on a share nine times in ten, but another choice of orbitals often changes a share by 10 to 60% of itself, and typically moves a centre by 0.1 eV, or by 0.3 for an early metal's d and 0.7 for a metal's p."}, "notes": ["Our DFT code projects the states on free atoms' orbitals, made orthogonal by Löwdin's method, and our own script averages over energy, so counts and shares are approximate.", "A shell's centre is the mean energy of the middle 80% of its filled states, over all its element's atoms, and its marks are the means around their 10% and 90% points. Its count includes its share of the bonds, so a formally empty shell has one too.", "What a shell has below the lowest energy that is counted, as in the 2s bands of N, O and F, is left out, so its count can be short.", "Energies are from the valence-band top, and states are counted down to −12 eV. A shell may have gaps between its marks, so its centre is a mean and needn't be a level. Weight in a distant band can pull a mark far out, and the centre too.", "The shares of the highest filled and the lowest empty state are means over any states that are degenerate with them. Those within 0.3 eV can differ, since a flatter band nearby can outweigh that state.", "The rest of the states lies in shells that aren't named, such as most elements' outer s, or in no orbital, as between the atoms.", "The remaining notes are on the crystal's structure and ground state.", "In a crystal of molecules, the gap in r²SCAN+rVV10 was typically 35 to 45% narrower than by G₀W₀ in our tests."], "structure": {"cell": {"a": 8.68, "b": 19.217, "c": 6.824, "beta": 127.75}, "sites": [["C", "4a", 0, 0.0704, 0], ["C", "4a", -0.0019, 0.1262, 0.8448], ["C", "4a", 0.0063, 0.231, 0.5619], ["C", "4a", 0.0376, 0.3524, 0.4702], ["C", "4a", 0.0744, 0.1133, 0.7177], ["C", "4a", 0.0791, 0.1646, 0.5786], ["C", "4a", 0.0844, 0.3798, 0.7007], ["C", "4a", 0.4195, 0.3081, 0.3188], ["C", "4a", 0.4199, 0.2563, 0.1766], ["H", "4a", 0.0117, 0.4044, 0.0374], ["H", "4a", 0.0209, 0.2674, 0.2862], ["H", "4a", -0.0875, 0.0849, 0.059], ["H", "4a", 0.0568, 0.4853, 0.3978], ["H", "4a", 0.1489, 0.0601, 0.1659], ["H", "4a", 0.1362, 0.0627, 0.7334], ["H", "4a", 0.1452, 0.154, 0.4886], ["H", "4a", 0.1661, 0.348, 0.8675], ["H", "4a", 0.3505, 0.2976, 0.4053], ["H", "4a", 0.3502, 0.2068, 0.1521], ["H", "4a", 0.4412, 0.4782, 0.396], ["O", "4a", 0.093, 0.4641, 0.9265], ["O", "4a", 0.4777, 0.1328, 0.6042], ["N", "4a", 0.0222, 0.2825, 0.4292], ["N", "4a", 0.025, 0.398, 0.3207], ["N", "4a", 0.0314, 0.4421, 0.697]], "relaxed_in": "r²SCAN+rVV10", "starting_structure": "a measured one from the Crystallography Open Database"}, "values": {"filled_shells": {"C 2p": {"electrons_per_atom": 2.7, "centre_eV": -5.07, "lower_mark_eV": -9.4, "upper_mark_eV": -1.4}, "H 1s": {"electrons_per_atom": 0.6, "centre_eV": -6.1, "lower_mark_eV": -9.8, "upper_mark_eV": -3.2}, "O 2p": {"electrons_per_atom": 4.4, "centre_eV": -5.12, "lower_mark_eV": -8.9, "upper_mark_eV": -1.2}, "N 2p": {"electrons_per_atom": 3.3, "centre_eV": -5.03, "lower_mark_eV": -9.4, "upper_mark_eV": -0.8}}, "shares_within_0.3_eV_of_the_valence_band_top_percent": {"N 2p": 45, "C 2p": 35, "O 2p": 17, "H 1s": 2, "the rest": 2}, "shares_within_0.3_eV_of_the_conduction_band_bottom_percent": {"N 2p": 48, "C 2p": 38, "O 2p": 9, "H 1s": 1, "the rest": 4}, "shares_of_the_highest_filled_state_percent": {"N 2p": 44, "C 2p": 33, "O 2p": 19, "H 1s": 2, "the rest": 1}, "shares_of_the_lowest_empty_state_percent": {"N 2p": 47, "C 2p": 39, "O 2p": 9, "H 1s": 1, "the rest": 4}}, "ground_state": {"method": "r²SCAN+rVV10", "program": "our DFT code", "energy_above_hull_meV_per_atom": 320, "magnetic_order": "none"}, "notes_on_the_results": {"notes": ["The remaining notes are on the crystal's structure and ground state.", "Its volume ends 8% smaller than in the measured structure from which it began. The calculation leaves out thermal and zero-point expansion."]}, "run_times": {"this_property": ["Our DFT code, r²SCAN+rVV10 single point with density of states (50 atoms, 4×4×4 k-mesh, 9×9×9 k-mesh for the density of states): 2.7 min on 16 vCPUs (AMD EPYC)."]}}